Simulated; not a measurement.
{"material": "amorphous Mg₀.₉La₀.₁O₁.₀₅ on Ge", "family": "amorphous insulators on silicon, germanium and other cubic channels", "design": {"channel": "Ge", "host": "Mg", "guest": "La", "share": 0.1, "nitrogen": 0}, "what": "one periodic stack of amorphous Mg₀.₉La₀.₁O₁.₀₅ and Ge(001), with two interfaces", "formula": "La8Mg67Ge88O95", "method": "A stack is periodic, with two abrupt interfaces on Ge(001), and has no native oxide, interlayer, hydrogen or fixed charge. The insulator has just enough extra anions to take the electrons of the faces' cut bonds. The insulator was melted and quenched between the faces by the learned potential PET-MAD, with every mass set to 25 u, under restraints that keep the channel whole, its back bonds free of anions, the anions apart and the film unpolarised. Then r²SCAN relaxed it for up to about eight steps at one k-point, with the channel's inner planes held, and lined up the two sides by the potentials at their atoms. The insulator's edges are medians over 6 cells of the glass alone, which PET-MAD quenched and r²SCAN relaxed. They are from PBE0 with 1/ε∞ of exact exchange, in one snapshot of PET-MAD's zero-point and 300 K vibrations. The channel's edges are HSE06's at r²SCAN's lattice, with the valence edge raised as spin–orbit coupling raises r²SCAN's. The code is our DFT code, but for the channel's lattice and spin–orbit shift and the glass's ε∞, which are VASP's.", "check_against_measurements": {"summary": "This method failed its check, against internal photoemission from one group on 12 channels and photoemission from seven groups on silicon. Between channels, a change in the insulator's conduction edge over the channel's valence edge was 0.68 eV off (root mean square), where 0.5 was allowed and predicting no change gives 0.70. A change of insulator was 0.69 eV off for electrons, against 0.64, and 0.87 for holes, against 0.92. Without silica, both were about twice as far off as predicting no change. Against internal photoemission, the conduction edges of insulators other than silica lay 0.5 eV too low on silicon, on average, and 0.5 eV too high on germanium. Barriers for holes were 0.7 eV too high on average, and Al₂O₃'s and HfO₂'s on silicon 0.9 to 2.3 eV too high. Nine of the alloy channels weren't compared, SiGe among them. The channel's gap, which the barrier for electrons subtracts, is unchecked, as are the density, the permittivity and the bonds.", "properties": {}}, "caveats": ["The potential feels no long-range field, and it sets where the ions near the interface end up, and so the interface's dipole. Melting eight pairs again in r²SCAN moved their mean barriers by up to 0.7 eV, and the standard errors leave that out.", "A stack has a gap if r²SCAN gives it over 0.3 eV at its one k-point. The others are averaged in, and the mean is unsound if they are the majority.", "By our own rule, a cell is partly crystallised if its cations' strongest Bragg peak is over half a perfect crystal's. Glassy ones have 0.15 to 0.4 of it, and some lie between.", "The hybrid's gaps of these glasses can miss those of real films by about 2 eV either way. Silica's is 9.9 eV against a measured 8.9 (Afanas'ev and Stesmans, 2000)."], "this_stack": {"electron_barrier_ev": 2.838, "hole_barrier_ev": 2.164, "r2scan_gap_at_one_k_point_ev": 0.899}, "mean_of_all_stacks": {"electron_barrier_ev": 2.518, "hole_barrier_ev": 2.481, "percent_with_a_gap": 90.0}, "partly_crystallised": false, "strongest_bragg_peak_of_the_cations": 0.154, "mean_atom_of_the_channel_faces": {"bonds_to_insulator_anions": 2.062, "bonds_to_insulator_cations": 0.375, "bonds_along_the_face": 0.0, "share_with_under_four_bonds": 0.0}, "largest_force_left_ev_angstrom": 0.06, "quench_ps": 14.4, "structure_from_learned_potential": {"lattice_angstrom": [[11.361, 0.0, 0.0], [0.0, 11.361, 0.0], [0.0, 0.0, 33.386]], "sites_fractional": [["Ge", 0.0326, 0.0177, 0.4194], ["Ge", 0.2357, 0.2413, 0.426], ["Ge", 0.9734, 0.4625, 0.4243], ["Ge", 0.2761, 0.7772, 0.4275], ["Ge", 0.4786, 0.992, 0.4193], ["Ge", 0.7711, 0.2495, 0.4279], ["Ge", 0.5172, 0.5356, 0.437], ["Ge", 0.7406, 0.753, 0.4251], ["Ge", 0.1206, 0.3705, 0.3813], ["Ge", 0.3732, 0.1363, 0.3807], ["Ge", 0.1352, 0.8713, 0.3812], ["Ge", 0.3823, 0.6296, 0.3866], ["Ge", 0.6217, 0.3788, 0.3923], ["Ge", 0.8841, 0.1269, 0.3806], ["Ge", 0.6227, 0.8777, 0.3806], ["Ge", 0.876, 0.6241, 0.3863], ["Ge", 0.0013, 0.2508, 0.3376], ["Ge", 0.2528, 0.0029, 0.3393], ["Ge", 0.001, 0.7479, 0.342], ["Ge", 0.2527, 0.5032, 0.3432], ["Ge", 0.5061, 0.2588, 0.3425], ["Ge", 0.7524, 0.0023, 0.3405], ["Ge", 0.5, 0.7487, 0.3398], ["Ge", 0.7469, 0.4993, 0.3439], ["Ge", 0.125, 0.125, 0.2977], ["Ge", 0.375, 0.375, 0.2977], ["Ge", 0.125, 0.625, 0.2977], ["Ge", 0.375, 0.875, 0.2977], ["Ge", 0.625, 0.125, 0.2977], ["Ge", 0.875, 0.375, 0.2977], ["Ge", 0.625, 0.625, 0.2977], ["Ge", 0.875, 0.875, 0.2977], ["Ge", 0.0, 0.0, 0.2552], ["Ge", 0.25, 0.25, 0.2552], ["Ge", 0.0, 0.5, 0.2552], ["Ge", 0.25, 0.75, 0.2552], ["Ge", 0.5, 0.0, 0.2552], ["Ge", 0.75, 0.25, 0.2552], ["Ge", 0.5, 0.5, 0.2552], ["Ge", 0.75, 0.75, 0.2552], ["Ge", 0.125, 0.375, 0.2127], ["Ge", 0.375, 0.125, 0.2127], ["Ge", 0.125, 0.875, 0.2127], ["Ge", 0.375, 0.625, 0.2127], ["Ge", 0.625, 0.375, 0.2127], ["Ge", 0.875, 0.125, 0.2127], ["Ge", 0.625, 0.875, 0.2127], ["Ge", 0.875, 0.625, 0.2127], ["Ge", 0.0, 0.25, 0.1701], ["Ge", 0.25, 0.0, 0.1701], ["Ge", 0.0, 0.75, 0.1701], ["Ge", 0.25, 0.5, 0.1701], ["Ge", 0.5, 0.25, 0.1701], ["Ge", 0.75, 0.0, 0.1701], ["Ge", 0.5, 0.75, 0.1701], ["Ge", 0.75, 0.5, 0.1701], ["Ge", 0.125, 0.125, 0.1276], ["Ge", 0.375, 0.375, 0.1276], ["Ge", 0.125, 0.625, 0.1276], ["Ge", 0.375, 0.875, 0.1276], ["Ge", 0.625, 0.125, 0.1276], ["Ge", 0.875, 0.375, 0.1276], ["Ge", 0.625, 0.625, 0.1276], ["Ge", 0.875, 0.875, 0.1276], ["Ge", 0.9993, 0.002, 0.0848], ["Ge", 0.2544, 0.2507, 0.0829], ["Ge", 0.9997, 0.5007, 0.0826], ["Ge", 0.2546, 0.7509, 0.0876], ["Ge", 0.5036, 0.0006, 0.0807], ["Ge", 0.7653, 0.2378, 0.0858], ["Ge", 0.5036, 0.4963, 0.0869], ["Ge", 0.7548, 0.7564, 0.0817], ["Ge", 0.1264, 0.374, 0.0396], ["Ge", 0.3874, 0.1358, 0.0376], ["Ge", 0.1405, 0.8827, 0.047], ["Ge", 0.3897, 0.6367, 0.0475], ["Ge", 0.6387, 0.3711, 0.05], ["Ge", 0.8672, 0.1033, 0.0376], ["Ge", 0.6413, 0.8879, 0.0333], ["Ge", 0.8896, 0.6411, 0.0385], ["Ge", 0.023, 0.2166, 0.9988], ["Ge", 0.2516, 0.0077, 0.0007], ["Ge", 0.046, 0.7584, 0.9981], ["Ge", 0.2463, 0.5314, 0.0086], ["Ge", 0.5417, 0.2536, 0.9994], ["Ge", 0.7097, 0.0148, 0.9726], ["Ge", 0.5308, 0.7252, 0.9989], ["Ge", 0.7443, 0.5084, 0.0086], ["Mg", 0.3766, 0.3932, 0.516], ["Mg", 0.7801, 0.3095, 0.8492], ["Mg", 0.2196, 0.9545, 0.8594], ["O", 0.602, 0.7796, 0.8581], ["O", 0.9517, 0.6234, 0.8248], ["O", 0.3531, 0.3723, 0.5829], ["O", 0.0911, 0.5911, 0.5993], ["Mg", 0.3447, 0.7853, 0.9194], ["Mg", 0.9579, 0.5691, 0.5599], ["O", 0.9613, 0.4147, 0.539], ["Mg", 0.6794, 0.9952, 0.7545], ["O", 0.8346, 0.2192, 0.5655], ["O", 0.6186, 0.5896, 0.9875], ["Mg", 0.1227, 0.6444, 0.8499], ["Mg", 0.7141, 0.8846, 0.8297], ["O", 0.0296, 0.7141, 0.7568], ["Mg", 0.2764, 0.8156, 0.7083], ["O", 0.7599, 0.8249, 0.4722], ["O", 0.9776, 0.2342, 0.9476], ["O", 0.8417, 0.5352, 0.6007], ["O", 0.4926, 0.4771, 0.8914], ["Mg", 0.2333, 0.1199, 0.6916], ["O", 0.5984, 0.8766, 0.6157], ["Mg", 0.5965, 0.1535, 0.5022], ["O", 0.3261, 0.9359, 0.9616], ["O", 0.0648, 0.1701, 0.6988], ["Mg", 0.4577, 0.6505, 0.6671], ["O", 0.8479, 0.8851, 0.626], ["O", 0.6134, 0.9608, 0.9315], ["Mg", 0.8157, 0.0017, 0.4823], ["O", 0.2241, 0.4095, 0.8955], ["O", 0.2291, 0.4985, 0.5231], ["Mg", 0.7276, 0.0575, 0.8872], ["O", 0.2673, 0.2151, 0.7407], ["O", 0.922, 0.2019, 0.8325], ["Mg", 0.9909, 0.0419, 0.7312], ["O", 0.5654, 0.0286, 0.5441], ["O", 0.169, 0.7061, 0.6823], ["Mg", 0.1233, 0.618, 0.4949], ["O", 0.8635, 0.9789, 0.5372], ["O", 0.6368, 0.6433, 0.4468], ["Mg", 0.8312, 0.5528, 0.8558], ["O", 0.3749, 0.9141, 0.8833], ["Mg", 0.2484, 0.5613, 0.6975], ["O", 0.206, 0.5412, 0.809], ["O", 0.0615, 0.4931, 0.4646], ["Mg", 0.818, 0.9577, 0.6819], ["La", 0.6816, 0.2256, 0.6927], ["Mg", 0.7668, 0.5541, 0.7001], ["O", 0.3183, 0.9833, 0.714], ["Mg", 0.9793, 0.5348, 0.6401], ["O", 0.9321, 0.3863, 0.7582], ["Mg", 0.109, 0.3751, 0.5093], ["Mg", 0.3618, 0.6709, 0.517], ["Mg", 0.9809, 0.186, 0.648], ["O", 0.6619, 0.912, 0.7024], ["Mg", 0.1266, 0.742, 0.5685], ["La", 0.4367, 0.1789, 0.5799], ["O", 0.7049, 0.2295, 0.8946], ["Mg", 0.8764, 0.7162, 0.7809], ["O", 0.1562, 0.4568, 0.7302], ["O", 0.8254, 0.0958, 0.7409], ["Mg", 0.3401, 0.3388, 0.9309], ["O", 0.5634, 0.1335, 0.745], ["O", 0.3687, 0.8986, 0.4432], ["O", 0.453, 0.5789, 0.8179], ["Mg", 0.5322, 0.4188, 0.8112], ["La", 0.9523, 0.7973, 0.893], ["O", 0.6842, 0.4145, 0.7187], ["Mg", 0.2506, 0.5228, 0.5832], ["O", 0.3193, 0.0387, 0.8164], ["O", 0.1089, 0.8227, 0.8449], ["Mg", 0.7645, 0.4451, 0.7726], ["O", 0.2418, 0.722, 0.4747], ["O", 0.8107, 0.4376, 0.9676], ["Mg", 0.3372, 0.5215, 0.8602], ["O", 0.4731, 0.3282, 0.6832], ["Mg", 0.3361, 0.6356, 0.7802], ["O", 0.2911, 0.0451, 0.5385], ["O", 0.0858, 0.0564, 0.883], ["O", 0.4961, 0.2712, 0.5215], ["Mg", 0.4253, 0.9595, 0.507], ["La", 0.6108, 0.7427, 0.7443], ["O", 0.5285, 0.045, 0.4647], ["O", 0.2929, 0.6909, 0.5699], ["Mg", 0.8142, 0.2928, 0.9341], ["O", 0.0299, 0.6068, 0.906], ["O", 0.6597, 0.166, 0.9783], ["Mg", 0.3513, 0.1904, 0.8474], ["O", 0.0459, 0.2044, 0.5145], ["O", 0.6227, 0.6308, 0.677], ["O", 0.4929, 0.7199, 0.9459], ["O", 0.6923, 0.4928, 0.8298], ["Mg", 0.1189, 0.8358, 0.7856], ["O", 0.2797, 0.798, 0.7678], ["O", 0.3845, 0.7988, 0.6609], ["O", 0.8465, 0.944, 0.8603], ["O", 0.9845, 0.9139, 0.6926], ["Mg", 0.6402, 0.7817, 0.9141], ["O", 0.9626, 0.9579, 0.4594], ["Mg", 0.0523, 0.5388, 0.7733], ["Mg", 0.1983, 0.1286, 0.7849], ["La", 0.484, 0.9736, 0.6647], ["Mg", 0.8823, 0.3671, 0.5915], ["Mg", 0.8847, 0.2837, 0.5114], ["La", 0.7442, 0.7144, 0.6228], ["O", 0.9681, 0.3609, 0.6489], ["O", 0.7575, 0.1723, 0.4756], ["O", 0.834, 0.0272, 0.9407], ["O", 0.7635, 0.6131, 0.755], ["O", 0.0054, 0.7062, 0.5281], ["O", 0.3923, 0.1873, 0.9068], ["Mg", 0.5733, 0.8568, 0.5608], ["Mg", 0.2094, 0.0176, 0.5948], ["O", 0.5054, 0.3425, 0.9575], ["O", 0.7823, 0.6646, 0.9044], ["O", 0.1498, 0.8605, 0.6079], ["O", 0.5826, 0.1425, 0.6311], ["Mg", 0.2529, 0.7288, 0.6299], ["O", 0.5263, 0.893, 0.7805], ["Mg", 0.0113, 0.7428, 0.7005], ["O", 0.0255, 0.8536, 0.9568], ["O", 0.1318, 0.1007, 0.9806], ["Mg", 0.0126, 0.9263, 0.6336], ["O", 0.2085, 0.2642, 0.8216], ["O", 0.8946, 0.64, 0.6752], ["Mg", 0.2568, 0.3737, 0.7739], ["Mg", 0.9747, 0.0362, 0.8351], ["O", 0.0681, 0.0112, 0.7835], ["O", 0.3309, 0.5492, 0.6441], ["Mg", 0.433, 0.025, 0.9232], ["Mg", 0.9704, 0.107, 0.5552], ["O", 0.7171, 0.2873, 0.795], ["Mg", 0.3704, 0.9488, 0.7683], ["La", 0.0705, 0.2874, 0.8731], ["Mg", 0.8689, 0.2282, 0.7771], ["O", 0.4599, 0.5347, 0.486], ["O", 0.4338, 0.3866, 0.7648], ["Mg", 0.0368, 0.3429, 0.7111], ["O", 0.2602, 0.2845, 0.4764], ["O", 0.6245, 0.0321, 0.8385], ["Mg", 0.8659, 0.81, 0.5259], ["O", 0.4833, 0.7958, 0.516], ["O", 0.8745, 0.3557, 0.449], ["Mg", 0.8886, 0.5356, 0.9279], ["O", 0.8227, 0.1187, 0.6559], ["O", 0.3118, 0.0959, 0.6345], ["Mg", 0.5438, 0.294, 0.8942], ["O", 0.496, 0.2719, 0.8377], ["O", 0.3205, 0.4911, 0.9638], ["O", 0.2695, 0.6588, 0.8898], ["Mg", 0.4308, 0.2418, 0.7342], ["O", 0.8785, 0.4071, 0.887], ["Mg", 0.4903, 0.9136, 0.8396], ["Mg", 0.5782, 0.6063, 0.8551], ["Mg", 0.5939, 0.1719, 0.8048], ["Mg", 0.1838, 0.5583, 0.9262], ["Mg", 0.6301, 0.7211, 0.5005], ["Mg", 0.5128, 0.4617, 0.7196], ["Mg", 0.1907, 0.1294, 0.5003], ["La", 0.7375, 0.0471, 0.5957], ["O", 0.4077, 0.6093, 0.7235], ["Mg", 0.4963, 0.5229, 0.9472], ["O", 0.1514, 0.1089, 0.4402], ["O", 0.7157, 0.7501, 0.5496], ["O", 0.0469, 0.081, 0.606], ["O", 0.7679, 0.8489, 0.7776], ["Mg", 0.0135, 0.045, 0.9375], ["O", 0.1511, 0.6404, 0.9823], ["Mg", 0.3922, 0.3934, 0.6388]]}, "structure_after_r2scan": {"lattice_angstrom": [[11.361, 0.0, 0.0], [0.0, 11.361, 0.0], [0.0, 0.0, 33.386]], "sites_fractional": [["Ge", 0.0198, 0.0126, 0.4188], ["Ge", 0.2232, 0.2347, 0.4258], ["Ge", 0.9638, 0.4588, 0.423], ["Ge", 0.2664, 0.7737, 0.4265], ["Ge", 0.4719, 0.9861, 0.4187], ["Ge", 0.7624, 0.2465, 0.4262], ["Ge", 0.506, 0.5285, 0.4345], ["Ge", 0.7277, 0.7448, 0.4238], ["Ge", 0.1133, 0.3683, 0.381], ["Ge", 0.3673, 0.1336, 0.3815], ["Ge", 0.1267, 0.8697, 0.3811], ["Ge", 0.375, 0.6281, 0.3858], ["Ge", 0.6145, 0.3738, 0.3914], ["Ge", 0.8773, 0.125, 0.38], ["Ge", 0.616, 0.8738, 0.3798], ["Ge", 0.869, 0.6221, 0.3861], ["Ge", 0.9975, 0.2471, 0.337], ["Ge", 0.2486, 0.9995, 0.3395], ["Ge", 0.9972, 0.7448, 0.3411], ["Ge", 0.2486, 0.4998, 0.3423], ["Ge", 0.5008, 0.2538, 0.3416], ["Ge", 0.7485, 0.9988, 0.3398], ["Ge", 0.4955, 0.7445, 0.3389], ["Ge", 0.7427, 0.4957, 0.3432], ["Ge", 0.125, 0.125, 0.2977], ["Ge", 0.375, 0.375, 0.2977], ["Ge", 0.125, 0.625, 0.2977], ["Ge", 0.375, 0.875, 0.2977], ["Ge", 0.625, 0.125, 0.2977], ["Ge", 0.875, 0.375, 0.2977], ["Ge", 0.625, 0.625, 0.2977], ["Ge", 0.875, 0.875, 0.2977], ["Ge", 0.0, 0.0, 0.2552], ["Ge", 0.25, 0.25, 0.2552], ["Ge", 0.0, 0.5, 0.2552], ["Ge", 0.25, 0.75, 0.2552], ["Ge", 0.5, 0.0, 0.2552], ["Ge", 0.75, 0.25, 0.2552], ["Ge", 0.5, 0.5, 0.2552], ["Ge", 0.75, 0.75, 0.2552], ["Ge", 0.125, 0.375, 0.2127], ["Ge", 0.375, 0.125, 0.2127], ["Ge", 0.125, 0.875, 0.2127], ["Ge", 0.375, 0.625, 0.2127], ["Ge", 0.625, 0.375, 0.2127], ["Ge", 0.875, 0.125, 0.2127], ["Ge", 0.625, 0.875, 0.2127], ["Ge", 0.875, 0.625, 0.2127], ["Ge", 0.0, 0.25, 0.1701], ["Ge", 0.25, 0.0, 0.1701], ["Ge", 0.0, 0.75, 0.1701], ["Ge", 0.25, 0.5, 0.1701], ["Ge", 0.5, 0.25, 0.1701], ["Ge", 0.75, 0.0, 0.1701], ["Ge", 0.5, 0.75, 0.1701], ["Ge", 0.75, 0.5, 0.1701], ["Ge", 0.125, 0.125, 0.1276], ["Ge", 0.375, 0.375, 0.1276], ["Ge", 0.125, 0.625, 0.1276], ["Ge", 0.375, 0.875, 0.1276], ["Ge", 0.625, 0.125, 0.1276], ["Ge", 0.875, 0.375, 0.1276], ["Ge", 0.625, 0.625, 0.1276], ["Ge", 0.875, 0.875, 0.1276], ["Ge", 0.9961, 0.0032, 0.0856], ["Ge", 0.25, 0.2527, 0.0834], ["Ge", 0.996, 0.5008, 0.083], ["Ge", 0.2512, 0.752, 0.0881], ["Ge", 0.4999, 0.0002, 0.0813], ["Ge", 0.7618, 0.2386, 0.0861], ["Ge", 0.5001, 0.4977, 0.0875], ["Ge", 0.7522, 0.7564, 0.0818], ["Ge", 0.1151, 0.3685, 0.0394], ["Ge", 0.3765, 0.1313, 0.0387], ["Ge", 0.1284, 0.8768, 0.0477], ["Ge", 0.377, 0.6291, 0.0478], ["Ge", 0.6277, 0.3656, 0.0506], ["Ge", 0.8562, 0.0968, 0.0388], ["Ge", 0.6307, 0.8817, 0.0336], ["Ge", 0.8797, 0.6355, 0.0383], ["Ge", 0.0071, 0.2081, 0.9992], ["Ge", 0.2363, 0.0039, 0.0025], ["Ge", 0.034, 0.7534, 0.9979], ["Ge", 0.233, 0.5259, 0.0094], ["Ge", 0.5285, 0.2477, 0.0001], ["Ge", 0.6886, 0.0059, 0.9726], ["Ge", 0.5155, 0.7164, 0.9999], ["Ge", 0.7302, 0.5032, 0.0095], ["Mg", 0.3598, 0.3827, 0.5139], ["Mg", 0.7546, 0.3006, 0.8498], ["Mg", 0.1906, 0.9421, 0.8603], ["O", 0.5676, 0.7676, 0.8596], ["O", 0.9043, 0.6446, 0.8343], ["O", 0.325, 0.3564, 0.582], ["O", 0.0693, 0.5818, 0.5986], ["Mg", 0.3218, 0.7736, 0.9197], ["Mg", 0.9372, 0.5596, 0.5587], ["O", 0.9446, 0.4055, 0.5378], ["Mg", 0.654, 0.983, 0.753], ["O", 0.8122, 0.2096, 0.5637], ["O", 0.6016, 0.5812, 0.989], ["Mg", 0.0891, 0.6367, 0.8514], ["Mg", 0.6792, 0.8729, 0.8294], ["O", 0.9947, 0.6934, 0.7584], ["Mg", 0.2438, 0.8018, 0.7075], ["O", 0.7451, 0.8161, 0.4708], ["O", 0.9558, 0.2241, 0.9489], ["O", 0.8199, 0.5238, 0.599], ["O", 0.4535, 0.4603, 0.8935], ["Mg", 0.2046, 0.1057, 0.691], ["O", 0.5709, 0.8602, 0.6146], ["Mg", 0.583, 0.1463, 0.5024], ["O", 0.3089, 0.9294, 0.9642], ["O", 0.0361, 0.1565, 0.6981], ["Mg", 0.4289, 0.633, 0.6661], ["O", 0.822, 0.8698, 0.6246], ["O", 0.5887, 0.9535, 0.9333], ["Mg", 0.7986, 0.9934, 0.4803], ["O", 0.1927, 0.401, 0.8973], ["O", 0.2161, 0.4932, 0.5215], ["Mg", 0.6996, 0.0481, 0.8865], ["O", 0.2384, 0.1965, 0.7413], ["O", 0.8952, 0.1926, 0.833], ["Mg", 0.9607, 0.0297, 0.7307], ["O", 0.5435, 0.0167, 0.5432], ["O", 0.1365, 0.6885, 0.6828], ["Mg", 0.1074, 0.6124, 0.4938], ["O", 0.8406, 0.9697, 0.5355], ["O", 0.6252, 0.6343, 0.4451], ["Mg", 0.7878, 0.5491, 0.8587], ["O", 0.3461, 0.9062, 0.8852], ["Mg", 0.2206, 0.5453, 0.6967], ["O", 0.1664, 0.5303, 0.8101], ["O", 0.0504, 0.4849, 0.4639], ["Mg", 0.7892, 0.9416, 0.6802], ["La", 0.6518, 0.2095, 0.6912], ["Mg", 0.7366, 0.5403, 0.6998], ["O", 0.2899, 0.9682, 0.7129], ["Mg", 0.9548, 0.5251, 0.6394], ["O", 0.9057, 0.3771, 0.7581], ["Mg", 0.0935, 0.367, 0.5089], ["Mg", 0.3419, 0.6588, 0.5164], ["Mg", 0.9537, 0.1727, 0.647], ["O", 0.6325, 0.9005, 0.7012], ["Mg", 0.1061, 0.7326, 0.5675], ["La", 0.4122, 0.1652, 0.5784], ["O", 0.6815, 0.2192, 0.8957], ["Mg", 0.8413, 0.7034, 0.7828], ["O", 0.1318, 0.4381, 0.7292], ["O", 0.7969, 0.0861, 0.741], ["Mg", 0.3229, 0.3386, 0.9286], ["O", 0.5365, 0.1193, 0.7451], ["O", 0.3581, 0.8956, 0.4421], ["O", 0.4147, 0.5615, 0.8179], ["Mg", 0.4995, 0.4055, 0.8108], ["La", 0.9199, 0.7883, 0.8922], ["O", 0.6558, 0.3982, 0.7178], ["Mg", 0.2296, 0.5119, 0.5821], ["O", 0.2918, 0.0222, 0.8168], ["O", 0.0814, 0.8136, 0.8455], ["Mg", 0.7333, 0.4315, 0.7719], ["O", 0.2263, 0.7165, 0.473], ["O", 0.7924, 0.4288, 0.9688], ["Mg", 0.2992, 0.5082, 0.8596], ["O", 0.4405, 0.3107, 0.6828], ["Mg", 0.3018, 0.6217, 0.7796], ["O", 0.2698, 0.0322, 0.5373], ["O", 0.0582, 0.0458, 0.8836], ["O", 0.4786, 0.2619, 0.5207], ["Mg", 0.4081, 0.9495, 0.5051], ["La", 0.5791, 0.7313, 0.7429], ["O", 0.5247, 0.0331, 0.4644], ["O", 0.2719, 0.6811, 0.5694], ["Mg", 0.7921, 0.2855, 0.9345], ["O", 0.0072, 0.6026, 0.9103], ["O", 0.6468, 0.1581, 0.9807], ["Mg", 0.3268, 0.1753, 0.8477], ["O", 0.0267, 0.1943, 0.5135], ["O", 0.5947, 0.616, 0.6754], ["O", 0.4705, 0.7106, 0.9478], ["O", 0.655, 0.4824, 0.8317], ["Mg", 0.0851, 0.8208, 0.7858], ["O", 0.2447, 0.7831, 0.7669], ["O", 0.3543, 0.7812, 0.6615], ["O", 0.8132, 0.9351, 0.86], ["O", 0.9552, 0.8988, 0.693], ["Mg", 0.614, 0.7728, 0.9148], ["O", 0.9493, 0.9547, 0.4591], ["Mg", 0.0287, 0.521, 0.7693], ["Mg", 0.1693, 0.1124, 0.7858], ["La", 0.4538, 0.9576, 0.6625], ["Mg", 0.8614, 0.3561, 0.5903], ["Mg", 0.8678, 0.2756, 0.5102], ["La", 0.7164, 0.6986, 0.6217], ["O", 0.9442, 0.349, 0.648], ["O", 0.7444, 0.1693, 0.4735], ["O", 0.8132, 0.0132, 0.9417], ["O", 0.7306, 0.5986, 0.7555], ["O", 0.9859, 0.6975, 0.5267], ["O", 0.3689, 0.18, 0.9077], ["Mg", 0.5502, 0.8444, 0.5594], ["Mg", 0.1826, 0.0059, 0.5944], ["O", 0.4899, 0.3342, 0.9586], ["O", 0.7516, 0.6565, 0.9092], ["O", 0.1245, 0.8482, 0.608], ["O", 0.5553, 0.1266, 0.6297], ["Mg", 0.2219, 0.7121, 0.6301], ["O", 0.4928, 0.8743, 0.7813], ["Mg", 0.9795, 0.7273, 0.7017], ["O", 0.0092, 0.8467, 0.9572], ["O", 0.114, 0.093, 0.982], ["Mg", 0.9861, 0.9122, 0.6336], ["O", 0.1834, 0.2494, 0.8225], ["O", 0.8648, 0.6255, 0.675], ["Mg", 0.2299, 0.3528, 0.7725], ["Mg", 0.9451, 0.0256, 0.8353], ["O", 0.0373, 0.9982, 0.7836], ["O", 0.301, 0.5321, 0.6433], ["Mg", 0.4084, 0.0175, 0.924], ["Mg", 0.947, 0.0968, 0.554], ["O", 0.6909, 0.2768, 0.7959], ["Mg", 0.3389, 0.9324, 0.7676], ["La", 0.0448, 0.2758, 0.8733], ["Mg", 0.8416, 0.2174, 0.7771], ["O", 0.4458, 0.5225, 0.4829], ["O", 0.4053, 0.3685, 0.7643], ["Mg", 0.0081, 0.3289, 0.7094], ["O", 0.2432, 0.2758, 0.4766], ["O", 0.5903, 0.0211, 0.8398], ["Mg", 0.8445, 0.8005, 0.5259], ["O", 0.4632, 0.7837, 0.5138], ["O", 0.8634, 0.3534, 0.4472], ["Mg", 0.8661, 0.5289, 0.9288], ["O", 0.7965, 0.1041, 0.6551], ["O", 0.2844, 0.0854, 0.6338], ["Mg", 0.5199, 0.2815, 0.8937], ["O", 0.4699, 0.2586, 0.8378], ["O", 0.3028, 0.4844, 0.9644], ["O", 0.2446, 0.6492, 0.89], ["Mg", 0.402, 0.2232, 0.7336], ["O", 0.8508, 0.4014, 0.8875], ["Mg", 0.4547, 0.9045, 0.8394], ["Mg", 0.5364, 0.5961, 0.8549], ["Mg", 0.5673, 0.1601, 0.8042], ["Mg", 0.1607, 0.5512, 0.9275], ["Mg", 0.6113, 0.7122, 0.4985], ["Mg", 0.4832, 0.4436, 0.719], ["Mg", 0.1707, 0.1188, 0.4995], ["La", 0.7134, 0.0331, 0.5946], ["O", 0.3786, 0.592, 0.7232], ["Mg", 0.4771, 0.5139, 0.9482], ["O", 0.1412, 0.1013, 0.439], ["O", 0.6939, 0.7389, 0.5482], ["O", 0.0195, 0.0674, 0.6054], ["O", 0.7354, 0.8377, 0.7773], ["Mg", 0.9931, 0.0324, 0.9388], ["O", 0.1403, 0.6374, 0.9839], ["Mg", 0.3547, 0.3722, 0.6389]]}, "definitions": "The barrier for holes is the channel's valence edge less the insulator's, and that for electrons is the insulator's conduction edge less the channel's. By our own rule, the glass's valence edge passes over one filled level for every 20 anions, which in oxides usually puts it 0.2 to 0.7 eV under the highest, and with nitrogen can put it further. Its conduction edge passes over up to as many empty levels that are spread over fewer than ten atoms.", "run_times": ["r²SCAN and HSE06 on the channel's crystal in our DFT code (8 atoms): 44 s on 16 vCPUs (Intel Xeon).", "melt, quench and vibrations of the glass with PET-MAD, 6 runs (125 atoms): 1,093 to 1,283 s each on 4 vCPUs (Intel Xeon).", "r²SCAN relaxation of the glass in our DFT code, 6 runs (125 atoms): 181 to 916 s each on 16 vCPUs (AMD EPYC, Intel Xeon).", "levels of the glass in our DFT code, once with HSE06 and twice with dielectric-dependent PBE0, 6 runs (125 atoms): 374 to 967 s each on 16 vCPUs (AMD EPYC, Intel Xeon).", "melt and quench of the insulator on the channel with PET-MAD, 10 runs (258 atoms): 1,084 to 1,801 s each on 16 vCPUs (AMD EPYC).", "r²SCAN relaxation of the stack in our DFT code, 10 runs (258 atoms): 306 to 829 s each on 16 vCPUs (Intel Xeon)."]}